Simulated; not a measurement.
{"formula": "As2O5", "space_group": "P4_12_12", "property": "orbital make-up of the electronic states", "method": {"name": "r²SCAN, with Löwdin's projections of the states", "program": "our DFT code", "known_error": "In our tests on 61 crystals, our DFT code and VASP agreed within 0.05 eV on a centre and 1 point on a share nine times in ten, but another choice of orbitals often changes a share by 10 to 60% of itself, and typically moves a centre by 0.1 eV, or by 0.3 for an early metal's d and 0.7 for a metal's p."}, "notes": ["Our DFT code projects the states on free atoms' orbitals, made orthogonal by Löwdin's method, and our own script averages over energy, so counts and shares are approximate.", "A shell's centre is the mean energy of the middle 80% of its filled states, over all its element's atoms, and its marks are the means around their 10% and 90% points. Its count includes its share of the bonds, so a formally empty shell has one too.", "What a shell has below the lowest energy that is counted, as in the 2s bands of N, O and F, is left out, so its count can be short.", "Energies are from the valence-band top, and states are counted down to −12 eV, or −17 for As 4s. A shell may have gaps between its marks, so its centre is a mean and needn't be a level. Weight in a distant band can pull a mark far out, and the centre too.", "The shares of the highest filled and the lowest empty state are means over any states that are degenerate with them. Those within 0.3 eV can differ, since a flatter band nearby can outweigh that state.", "The rest of the states lies in shells that aren't named, such as most elements' outer s, or in no orbital, as between the atoms.", "The remaining notes are on the crystal's structure and ground state.", "A measured crystal that otherwise matches it is reported with a distortion to a lower symmetry, which the calculated one lacks.", "The gap in r²SCAN is typically 20 to 30% too narrow, by our tests."], "structure": {"cell": {"a": 8.609, "c": 4.634}, "sites": [["As", "4a", 0.0978, 0.0978, 0], ["As", "4a", 0.7159, 0.7159, 0], ["O", "4a", 0.4444, 0.4444, 0], ["O", "8b", 0.0244, 0.7552, 0.6742], ["O", "8b", 0.1554, 0.264, 0.7692]], "relaxed_in": "r²SCAN", "starting_structure": "a measured one from the Crystallography Open Database"}, "values": {"filled_shells": {"As 4s": {"electrons_per_atom": 0.6, "centre_eV": -10.15, "lower_mark_eV": -12.2, "upper_mark_eV": -5.8}, "As 4p": {"electrons_per_atom": 1.2, "centre_eV": -6.02, "lower_mark_eV": -9.1, "upper_mark_eV": -3.1}, "O 2p": {"electrons_per_atom": 4.9, "centre_eV": -2.93, "lower_mark_eV": -7.4, "upper_mark_eV": -0.9}}, "shares_within_0.3_eV_of_the_valence_band_top_percent": {"O 2p": 98, "As 4p": 1, "the rest": 1}, "shares_within_0.3_eV_of_the_conduction_band_bottom_percent": {"As 4s": 46, "O 2p": 36, "As 4p": 2, "the rest": 17}, "shares_of_the_highest_filled_state_percent": {"O 2p": 99, "the rest": 1}, "shares_of_the_lowest_empty_state_percent": {"As 4s": 47, "O 2p": 35, "As 4p": 1, "the rest": 18}}, "ground_state": {"method": "r²SCAN", "program": "our DFT code", "energy_above_hull_meV_per_atom": 0, "magnetic_order": "none"}, "run_times": {"this_property": ["Our DFT code, r²SCAN single point with density of states (28 atoms, 54 k-points, 588-point k-mesh for the density of states): 41 s on 16 vCPUs (AMD EPYC)."]}}